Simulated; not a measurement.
{"material": "amorphous Zr₅₀Hf₃₆Mg₁₄ oxide", "family": "amorphous high-κ oxides", "design": {"base": "Zr", "second": "Mg", "second_percent": 14, "third": "Hf", "third_percent": 36, "fourth": null, "fourth_percent": 0, "nitrogen": 0}, "nominal_atomic_percent": {"Hf": 12.59, "Mg": 4.9, "O": 65.03, "Zr": 17.48}, "method": "One cell of this glass, which learned potentials quenched from the melt and DFT then relaxed. One cell's values scatter about the glass's. Springs kept the hot anions from pairing. So fast a quench leaves more disorder than a real glass has, and the composition may really crystallise or unmix. VASP then calculated the cells in r²SCAN+rVV10 at one k-point, without spin. A cell counts as relaxed if no force is over 0.15 eV/Å. A learned potential proposes how the ions follow a strain or a field, and directions in which it slides are pinned. That can leave one cell's modulus a fifth too high. The moduli are Voigt's averages, an upper bound. Neighbours are counted within 1.32 times the cation's usual distance to its three nearest anions, and their means are over the cations. The mean bond length averages each kind of bond's median. The formation energy is from the elements' crystals and molecules, whose runs had their own cutoff and k-meshes, with no correction. The electrons' responses are plain r²SCAN's. The spectrum is of independent electrons on a finer mesh, with the empty bands raised by HSE06's shift. Tauc's line is fitted where α is 30,000 to 200,000 per cm, and no gap is given where it ends well below the cells' lowest transitions. The index is at 633 nm, from ε∞ in a finite field, with that spectrum's dispersion.", "check_against_measurements": {"summary": "Against measurements on dense films and bulk glasses of oxides and oxynitrides, this method's mean error, and its root-mean-square error in a change, were: density 1% low and 5% (45 cases); Young's modulus 18% low and 21% (29 cases); index 1% high and 3% (34 cases); dielectric constant κ 3% low and 37% (76 cases); Tauc gap 13% low and 23% (31 cases, and 1 with no value). Over amorphous materials of all sorts, they were 1% high and 2% for 50 bond lengths, and 1% high and 13% for 53 coordination numbers. No formation energy or thermal conductivity was compared.", "properties": {"density": {"bar": "met", "least_change_taken_as_resolved": "12%"}, "Young's modulus": {"bar": "missed, with an error in a change of 21% (23% among films), against a bar of 11% and 64% for predicting no change", "least_change_taken_as_resolved": "26%"}, "refractive index": {"bar": "missed, with an error in a change of 4.1% among films, against a bar of 3.5% and 19% for predicting no change", "least_change_taken_as_resolved": "7%"}, "dielectric constant κ": {"bar": "missed, with an error in a change of 37% (45% among films), against a bar of 15% and 90% for predicting no change", "least_change_taken_as_resolved": "57%"}, "Tauc gap": {"bar": "missed, with an error in a change of 23%, against a bar of 9% and 39% for predicting no change", "least_change_taken_as_resolved": "26%"}, "mean bond length": {"bar": "missed, with an error in a change of 2.7% among films, against a bar of 2% and 22% for predicting no change", "least_change_taken_as_resolved": "4%"}, "mean coordination number": {"bar": "missed, with an error in a change of 13% (15% among films), against a bar of 10% and 69% for predicting no change", "least_change_taken_as_resolved": "17%"}}}, "known_limit": "In the comparison with measurements, five of nine films with much La or Zr had a calculated κ of 1.6 to 1.8 times the measured one, though two of LaLuO₃ had a third too little. So a rise in κ that comes from adding either may not be real.", "atoms_in_the_cell": {"Hf": 12, "Mg": 5, "O": 63, "Zr": 17}, "density_g_per_cm3": 6.438, "youngs_modulus_gpa": 121.312, "mean_coordination": 6.059, "mean_bond_length_angstrom": 2.091, "formation_energy_ev_per_atom": -3.576, "bulk_modulus_gpa": 105.633, "shear_modulus_gpa": 46.352, "failures": [], "structure_from_the_learned_potential": {"cubic_cell_side_angstrom": 10.768, "positions_angstrom": {"Hf": [[3.02, 6.465, 5.923], [10.364, 3.457, 2.073], [1.267, 8.454, 3.919], [1.527, 0.169, 1.734], [3.138, 4.91, 9.168], [6.472, 2.643, 10.499], [8.92, 2.81, 8.367], [5.941, 6.414, 0.539], [8.948, 5.428, 10.227], [8.828, 7.403, 6.032], [0.474, 4.65, 6.976], [0.693, 1.325, 4.612]], "Mg": [[9.662, 8.337, 0.913], [5.798, 0.981, 7.591], [1.818, 4.301, 4.104], [2.827, 9.76, 7.026], [3.963, 0.392, 4.356]], "O": [[8.162, 6.552, 1.18], [10.238, 1.096, 8.304], [1.212, 5.655, 5.39], [4.67, 2.502, 6.856], [4.783, 6.07, 9.597], [0.163, 10.124, 0.291], [7.311, 6.511, 9.54], [5.534, 1.101, 9.539], [10.133, 7.049, 10.17], [0.454, 7.741, 2.1], [9.382, 3.825, 0.425], [6.936, 7.295, 7.073], [4.844, 2.079, 1.198], [3.112, 10.222, 0.176], [8.717, 4.295, 2.877], [1.07, 4.771, 2.368], [5.828, 8.424, 10.525], [7.7, 1.633, 7.201], [6.416, 4.476, 3.902], [4.141, 8.585, 8.046], [4.297, 3.334, 9.603], [2.792, 9.643, 2.986], [4.728, 2.277, 4.104], [5.326, 9.652, 4.024], [1.977, 7.575, 10.191], [0.334, 10.287, 3.402], [8.511, 9.563, 10.346], [10.078, 4.473, 8.788], [7.76, 9.569, 5.642], [1.707, 1.563, 0.127], [2.634, 6.985, 3.395], [7.466, 2.025, 4.124], [1.521, 3.004, 5.637], [3.913, 7.26, 1.124], [2.741, 0.793, 8.521], [10.302, 8.428, 5.018], [2.172, 0.508, 5.761], [10.353, 1.438, 1.694], [1.235, 9.42, 8.258], [9.763, 0.417, 5.425], [3.578, 4.87, 4.702], [1.909, 3.599, 8.077], [1.953, 6.21, 7.838], [1.971, 1.597, 3.073], [7.365, 4.025, 9.139], [2.278, 8.354, 5.694], [9.234, 8.75, 7.837], [8.103, 7.845, 3.993], [2.136, 4.993, 0.02], [8.216, 1.639, 9.873], [6.87, 4.314, 6.492], [8.663, 9.767, 2.089], [7.341, 1.722, 1.406], [6.253, 4.39, 0.957], [4.765, 7.405, 5.153], [4.61, 10.634, 6.32], [9.706, 3.379, 6.539], [8.669, 5.652, 5.063], [4.403, 5.296, 7.112], [10.186, 6.464, 7.209], [6.771, 9.979, 7.845], [10.321, 2.89, 4.053], [5.915, 6.858, 2.542]], "Zr": [[9.034, 9.728, 4.003], [3.74, 1.516, 10.43], [8.469, 3.545, 4.889], [3.79, 8.505, 10.011], [4.41, 8.065, 3.186], [1.925, 6.484, 1.34], [5.732, 9.028, 6.039], [7.718, 6.076, 3.165], [0.504, 7.589, 8.597], [5.113, 3.897, 5.429], [6.251, 5.53, 7.953], [6.156, 2.752, 2.755], [0.929, 0.274, 9.425], [2.772, 2.099, 6.99], [8.834, 0.513, 0.739], [8.767, 10.684, 7.113], [7.364, 8.604, 9.144]]}}, "structure_relaxed_by_dft": {"cubic_cell_side_angstrom": 10.754, "positions_angstrom": {"Hf": [[3.009, 6.452, 5.915], [10.359, 3.432, 2.074], [1.264, 8.457, 3.914], [1.503, 0.179, 1.732], [3.152, 4.895, 9.152], [6.444, 2.66, 10.472], [8.905, 2.813, 8.351], [5.929, 6.417, 0.55], [8.935, 5.42, 10.216], [8.825, 7.393, 6.014], [0.49, 4.624, 6.972], [0.675, 1.321, 4.619]], "Mg": [[9.655, 8.342, 0.899], [5.798, 0.99, 7.583], [1.814, 4.27, 4.096], [2.824, 9.744, 7.013], [3.971, 0.373, 4.365]], "O": [[8.158, 6.539, 1.174], [10.217, 1.096, 8.283], [1.208, 5.639, 5.379], [4.68, 2.513, 6.872], [4.767, 6.097, 9.585], [0.157, 10.109, 0.287], [7.301, 6.501, 9.53], [5.522, 1.09, 9.533], [10.128, 7.038, 10.16], [0.453, 7.75, 2.094], [9.377, 3.815, 0.427], [6.933, 7.29, 7.068], [4.817, 2.075, 1.214], [3.102, 10.207, 0.169], [8.694, 4.26, 2.863], [1.053, 4.786, 2.37], [5.829, 8.423, 10.512], [7.689, 1.646, 7.175], [6.409, 4.463, 3.904], [4.17, 8.563, 8.007], [4.356, 3.348, 9.616], [2.786, 9.661, 2.999], [4.705, 2.266, 4.115], [5.329, 9.631, 4.036], [1.98, 7.559, 10.174], [0.318, 10.281, 3.394], [8.498, 9.555, 10.309], [10.083, 4.466, 8.778], [7.754, 9.526, 5.643], [1.693, 1.563, 0.116], [2.637, 6.988, 3.391], [7.447, 2.0, 4.116], [1.501, 2.991, 5.649], [3.919, 7.263, 1.118], [2.74, 0.793, 8.507], [10.298, 8.424, 5.015], [2.174, 0.496, 5.733], [10.321, 1.426, 1.678], [1.249, 9.4, 8.25], [9.739, 0.422, 5.418], [3.569, 4.858, 4.693], [1.937, 3.577, 8.076], [1.95, 6.185, 7.832], [1.9, 1.652, 3.045], [7.369, 4.036, 9.133], [2.275, 8.342, 5.693], [9.232, 8.731, 7.821], [8.118, 7.83, 3.972], [2.174, 4.979, 0.034], [8.183, 1.645, 9.844], [6.868, 4.311, 6.495], [8.634, 9.761, 2.072], [7.31, 1.727, 1.39], [6.231, 4.4, 0.955], [4.756, 7.389, 5.156], [4.6, 10.635, 6.327], [9.696, 3.375, 6.532], [8.653, 5.634, 5.051], [4.39, 5.291, 7.108], [10.176, 6.448, 7.187], [6.772, 9.985, 7.834], [10.308, 2.898, 4.054], [5.918, 6.846, 2.55]], "Zr": [[9.006, 9.715, 3.989], [3.733, 1.505, 10.423], [8.456, 3.525, 4.886], [3.79, 8.481, 9.985], [4.415, 8.056, 3.183], [1.92, 6.47, 1.347], [5.716, 9.01, 6.053], [7.719, 6.047, 3.158], [0.498, 7.572, 8.577], [5.108, 3.891, 5.427], [6.239, 5.531, 7.946], [6.134, 2.741, 2.745], [0.923, 0.273, 9.406], [2.784, 2.078, 6.968], [8.797, 0.515, 0.721], [8.749, 10.67, 7.109], [7.349, 8.584, 9.122]]}}, "run_times": ["melt and quench on the learned potential PET-MAD-S 1.6 (with VASP's single points, to correct its pressure), 6 runs (97 to 103 atoms): 4,065 to 4,497 s each on 4 vCPUs (Intel Xeon).", "r²SCAN+rVV10 relaxation in VASP, 6 runs (97 to 103 atoms): 398 to 1,044 s each on 16 vCPUs (AMD EPYC).", "r²SCAN response to a field in VASP, 4 runs (103 atoms): 1,711 to 2,436 s each on 16 vCPUs (AMD EPYC, Intel Xeon).", "r²SCAN+rVV10 force constants in VASP, 4 runs (103 atoms): 498 to 1,680 s each on 16 vCPUs (AMD EPYC, Intel Xeon).", "r²SCAN+rVV10 elastic constants in VASP, 6 runs (97 to 103 atoms): 807 to 1,275 s each on 16 vCPUs (AMD EPYC).", "HSE06 levels in VASP, 4 runs (103 atoms): 176 to 330 s each on 16 vCPUs (AMD EPYC, Intel Xeon).", "r²SCAN optical spectrum in VASP, 4 runs (103 atoms): 882 to 1,161 s each on 16 vCPUs (AMD EPYC)."]}